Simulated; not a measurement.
{"formula": "Mg2GaSbN4", "space_group": "Pmn2_1", "property": "point defect", "of": {"defect": "Sb vacancy"}, "method": {"name": "HSE06 supercell at one k-point, with the atoms held where r²SCAN left them after a search in PBEsol, and corrected for its size", "program": "VASP 6.6.1, with our DFT code for the band gap and the permittivities, and pydefect 0.10.1 for the correction"}, "notes": ["Charges from +3 to −5 were calculated, in a supercell of 64 atoms whose images lie 10.3 Å apart. There, at one mean-value k-point, away from Γ, VASP relaxed 67 defect structures with PBEsol, and then, with r²SCAN, the best at each charge that the defect held. A relaxation stops, often at its first step in the second functional, once it is predicted to gain under 4 meV more in the first or 8 meV in the second, and that gain is counted. One that runs out of steps may have up to 50 meV left. The size correction (after Kumagai and Oba) uses a static permittivity of 7.9 to 9.8 by axis.", "VASP then ran HSE06 on six of the defect's structures and on the perfect cell, with the atoms held. Those are the states that were stable in r²SCAN or might become so, and the hybrid hasn't tested any other charge. The valence-band top is the perfect cell's highest level, moved by r²SCAN's step from its k-point to the true top, and the gap of 2.6 eV is HSE06's by our DFT code. These values leave out spin–orbit coupling, which hardly changes the ground state's gap.", "At a charge of −3 or above, the vacancy's holes can bond the anions around it in many ways. So further starting structures brought those anions together, or moved one towards the empty site. The most promising new structures, if any, were also relaxed in r²SCAN, and count where it finds them clearly lower. A still lower one isn't ruled out.", "The remaining notes are on the crystal's structure and ground state.", "The gap in r²SCAN is typically 20 to 30% too narrow, by our tests."], "caution": "Some of these results are doubtful; see the notes after them.", "structure": {"cell": {"a": 6.55, "b": 5.872, "c": 5.34}, "sites": [["Mg", "4b", 0.2497, 0.1658, 0], ["Ga", "2a", 0, 0.3377, 0.4949], ["Sb", "2a", 0, 0.6579, 0.9945], ["N", "2a", 0, 0.3436, 0.1298], ["N", "2a", 0, 0.6499, 0.6212], ["N", "4b", 0.2482, 0.1757, 0.6063]], "relaxed_in": "r²SCAN", "starting_structure": "a calculated one from the Alexandria database"}, "values": {"host_band_gap_eV": 2.64, "stable_charges": [3, 2, 1, 0, -1], "transition_levels": [{"charges": "+3/+2", "above_valence_band_eV": 1.32, "below_conduction_band_eV": 1.32}, {"charges": "+2/+1", "above_valence_band_eV": 1.51, "below_conduction_band_eV": 1.13}, {"charges": "+1/0", "above_valence_band_eV": 2.2, "below_conduction_band_eV": 0.44}, {"charges": "0/-1", "above_valence_band_eV": 2.34, "below_conduction_band_eV": 0.3}]}, "ground_state": {"method": "r²SCAN", "program": "our DFT code", "energy_above_hull_meV_per_atom": 0, "magnetic_order": "none"}, "notes_on_the_results": {"notes": ["As the Fermi level rises through the gap, the defect's charge goes from +3 to +2, then +1, then 0, then −1. (+3/+2) lies 1.32 eV above the valence-band top and 1.32 eV below the conduction-band bottom. (+2/+1) lies 1.51 eV above the valence-band top and 1.13 eV below the conduction-band bottom. (+1/0) lies 2.20 eV above the valence-band top and 0.44 eV below the conduction-band bottom. (0/−1) lies 2.34 eV above the valence-band top and 0.30 eV below the conduction-band bottom.", "Counting from the valence-band top, the study from r²SCAN's energies, in the same gap, has (+3/+2) at 1.23 eV; (+2/+1) at 1.48 eV; (+1/0) at 2.04 eV; (0/−1) unsettled at 2.42 eV. That study's energy at a charge of 0 isn't plain r²SCAN's, whose self-interaction tends to spread a carrier. The trapped electron's energy is taken from its orbital, as calculated in the same structure without that carrier. Not all of that study's levels are settled.", "At a charge of −1, one N atom nearby moves 3.1 Å, into the empty site, and then has 1 N at 1.36 Å, while one other N atom moves 1.8 Å, and 3 atoms have between them formed 2 N–N bonds of 1.32 to 1.36 Å. At a charge of 0, with one unpaired electron and 38% of the atoms' spin on one Ga, one N atom nearby moves 3.1 Å, into the empty site, and then has 1 N at 1.36 Å, while one other N atom moves 1.8 Å, and 3 atoms have between them formed 2 N–N bonds of 1.33 to 1.36 Å. At a charge of +1, one N atom nearby moves 2.6 Å, into the empty site, and then has 3 N at 1.36 to 1.40 Å. At a charge of +2, with one unpaired electron and 32% of the atoms' spin on one Ga, one N atom nearby moves 2.6 Å, into the empty site, and then has 3 N at 1.36 to 1.40 Å. At a charge of +3, one N atom nearby moves 2.6 Å, into the empty site, and then has 3 N at 1.36 to 1.41 Å.", "At a charge of 0, HSE06 leaves a force of 1.3 eV/Å, net of any in the perfect cell, on an atom, so that state might gain up to some tenths of an eV by relaxing. With self-interaction taken out, the study in r²SCAN traps an electron 0.60 eV from the conduction-band bottom, at a charge of 0. Methods can differ by half an eV or more on such a carrier, even on one structure.", "At a charge of +1, +2 and +3 it has in effect become N on Sb's site beside a vacancy of N. No barrier to that change was calculated, so a plain vacancy may persist, with other levels. Only the nearest neighbours are listed, so longer bonds may be left out.", "The charges +2 and 0 are stable by 0.09 eV at most, which is within this method's error, so they may not all be stable. HSE06 often makes so wide a gap too narrow, by a few tenths of an eV or, in the widest, by over 2 eV, so levels may lie further from one edge or both than is given, and one just inside the true gap may be missed."], "on_the_method": {"known_error": "This sort of defect wasn't checked systematically, but donors' levels deeper than 0.1 eV were 0.3 eV from measured ones on average, and anion vacancies' 0.5 eV."}}, "run_times": {"this_property": ["Our DFT code, r²SCAN single point (16 atoms, 48 k-points): 5 s on 4 vCPUs (AMD EPYC 9R45).", "Our DFT code, HSE06 single point with band energies (16 atoms, 54 k-points, bands at 2 k-points): 60 s on 16 vCPUs (AMD EPYC).", "Our DFT code, r²SCAN single point with band energies (16 atoms, 108 k-points, bands at 4 k-points): 16 s on 4 vCPUs (AMD EPYC).", "Our DFT code, r²SCAN DFPT Γ-point phonons, permittivity and Born charges with their ground state (16 atoms, 72 k-points, 336-point k-mesh for the density and further k-points of its own for the field's response): 1.8 min on 16 vCPUs (AMD EPYC).", "pydefect, finite-size charge corrections, 89 runs: 1 to 4 s each on 4 vCPUs, summing to 3.1 min.", "Its runs, timed or not, include those on the perfect crystal, and the semilocal search for the defect's structures."]}}